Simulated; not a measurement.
{"formula": "CrSe2", "space_group": "R3m", "property": "effective masses", "method": {"name": "r²SCAN+rVV10 without spin–orbit coupling or phonons, as the bare bands' conductivity masses, averaged over each edge's carriers at 300 K", "program": "The DFT code and BoltzTraP2 26.3.1", "known_error": "We have no test on magnets, whose masses depend strongly on the functional."}, "notes": ["A carrier's mass is the harmonic mean over directions.", "The distance to the next band is the least at one k-point, among the states within 0.1 eV of the edge.", "The masses are averaged over magnetic domains.", "The moments are held in their order, which a real crystal may have lost at 300 K. Another order, even of nearly the same energy, can halve or double a heavy mass.", "The magnetic cell is 4 times as large as the crystal's primitive cell. That folds the bands, so the next band can be the same one, brought from another wavevector.", "The remaining notes are on the crystal's structure and ground state.", "Without a U, the gap in r²SCAN+rVV10 of a compound with moments on an open d shell can be several times too narrow.", "r²SCAN+rVV10 can choose the wrong magnetic order, or give one to a crystal that really has none."], "caution": "Some of these results are doubtful; see the notes after them.", "values": {"electron_mass_mₑ": 1.8, "electron_masses_by_direction_mₑ": {"in the ab plane": 1.4, "along c": 4.8}, "electron_density_of_states_mass_mₑ": 3.5, "effective_density_of_conduction_states_at_300_K_per_cm3": 1.6e+20, "distance_to_the_next_conduction_band_of_its_spin_eV": 0.03, "hole_mass_mₑ": 0.88, "hole_masses_by_direction_mₑ": {"in the ab plane": 1.5, "along c": 0.48}, "hole_density_of_states_mass_mₑ": 2.3, "effective_density_of_valence_states_at_300_K_per_cm3": 8.5e+19, "distance_to_the_next_valence_band_of_its_spin_eV": 0.05}, "structure": {"cell": {"a": 3.302, "c": 19.253}, "sites": [["Cr", "3a", 0, 0, 0], ["Se", "3a", 0, 0, 0.252], ["Se", "3a", 0, 0, 0.4148]], "relaxed_in": "r²SCAN+rVV10", "starting_structure": "a guess, made by putting other elements into another crystal's structure, and relaxing or resizing it with learned potentials"}, "ground_state": {"method": "r²SCAN+rVV10", "program": "dft", "energy_above_hull_meV_per_atom": 151, "magnetic_order": "antiferromagnetic", "kind_of_order_is_decided_in_this_method": false}, "notes_on_the_results": {"notes": ["The real crystal may be a metal, without these band edges.", "The remaining notes are on the crystal's structure and ground state.", "Another structure of this formula, one from the Materials Project in space group P-3m1, lies 107 meV per atom below the crystal.", "The magnetic order is undecided, since the states that were compared may fill their orbitals differently.", "In its magnetic order, a distortion strains the crystal by up to 0.8% and shifts atoms by up to 0.01 Å, which is averaged out in the structure that is given."]}, "run_times": {"this_property": ["r²SCAN+rVV10 single point with band energies, 6 runs (12 atoms, 168 k-points, spin-polarised): from 18 s (bands at 2 k-points) to 91 s (bands at 320 k-points) on 16 vCPUs (AMD EPYC), summing to 5.6 min.", "BoltzTraP2, band interpolation and Boltzmann transport (12 atoms, 12 bands, 621 irreducible k-points): 13 s on 4 vCPUs (Intel Xeon).", "Together these used 90 vCPU-minutes."]}}